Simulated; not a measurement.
{"formula": "Ho2SiO4S", "space_group": "Pbcm", "property": "infrared spectrum", "method": {"name": "r²SCAN, from the harmonic vibrations at Γ and the Born charges", "program": "our DFT code", "known_error": "In our tests of r²SCAN on 200 measured infrared and Raman lines of 41 crystals, half of the frequencies were within 1.6% and nine in ten within 7%, soft ones worst, but no intensity was compared with a measurement; none of those tests used our PAW files with 4f in the core."}, "notes": ["By symmetry, the optical modes are 12Ag + 14B1g + 12B2g + 10B3g, seen in Raman spectra alone; 11B1u + 13B2u + 11B3u, seen in infrared spectra alone; and 10Au, seen in neither.", "Only a few kinds of bond are examined in naming a mode's motion, so it may also stretch others.", "The lines are at their harmonic, transverse frequencies. Stability away from Γ wasn't calculated. Intensities are areas, averaged over directions and for a mole of the formula as it's written. A relative one has the largest as 100, and is null where symmetry forbids the line. Brackets give the direction of the field that is absorbed. Only the main shares of the kinetic energy are given.", "The remaining notes are on the crystal's structure and ground state.", "Ho is calculated as trivalent, with its 4f electrons held in the core, so their moment and levels are left out. Its PAW file is pslibrary's, regenerated with an added f projector that was set by agreement with VASP.", "The gap in r²SCAN is usually too narrow, but the 4f levels that are left out, above all Pr's and Tb's, can really lie inside a wide gap, and make the real one narrower still."], "caution": "Some of these results are doubtful; see the notes after them.", "structure": {"cell": {"a": 6.016, "b": 6.866, "c": 10.594}, "sites": [["Ho", "4c", 0.1129, 0.25, 0], ["Ho", "4d", 0.3482, 0.528, 0.25], ["Si", "4c", 0.6182, 0.25, 0], ["O", "8e", 0.2182, 0.5669, 0.0294], ["O", "8e", 0.455, 0.2395, 0.6224], ["S", "4d", 0.0384, 0.8295, 0.25]], "relaxed_in": "r²SCAN", "starting_structure": "a measured one from the Crystallography Open Database"}, "values": {"infrared_active_lines": 35, "strongest_line_cm-1": 962, "its_intensity_km_per_mol": 924, "total_intensity_km_per_mol": 5909, "highest_polar_longitudinal_frequency_cm-1": 1022, "lines": [{"frequency_cm-1": 64, "symmetry": "B1u (∥ c)", "relative_intensity": 2, "raman_active": false, "kinetic_energy": "Ho 84%"}, {"frequency_cm-1": 74, "symmetry": "B2g", "relative_intensity": null, "raman_active": true, "kinetic_energy": "Ho 94%"}, {"frequency_cm-1": 75, "symmetry": "B1g", "relative_intensity": null, "raman_active": true, "kinetic_energy": "Ho 96%"}, {"frequency_cm-1": 77, "symmetry": "B2u (∥ b)", "relative_intensity": 4, "raman_active": false, "kinetic_energy": "Ho 53%, S 46%"}, {"frequency_cm-1": 81, "symmetry": "B1g", "relative_intensity": null, "raman_active": true, "kinetic_energy": "Ho 98%"}, {"frequency_cm-1": 82, "symmetry": "Ag", "relative_intensity": null, "raman_active": true, "kinetic_energy": "S 74%, Ho 22%"}, {"frequency_cm-1": 88, "symmetry": "Au", "relative_intensity": null, "raman_active": false, "kinetic_energy": "Ho 76%"}, {"frequency_cm-1": 92, "symmetry": "Ag", "relative_intensity": null, "raman_active": true, "kinetic_energy": "Ho 88%"}, {"frequency_cm-1": 103, "symmetry": "B2u (∥ b)", "relative_intensity": 6, "raman_active": false, "kinetic_energy": "Ho 56%, S 43%"}, {"frequency_cm-1": 104, "symmetry": "B3u (∥ a)", "relative_intensity": 3, "raman_active": false, "kinetic_energy": "Ho 90%"}, {"frequency_cm-1": 112, "symmetry": "B2u (∥ b)", "relative_intensity": 0, "raman_active": false, "kinetic_energy": "Ho 98%"}, {"frequency_cm-1": 113, "symmetry": "B2g", "relative_intensity": null, "raman_active": true, "kinetic_energy": "Ho 93%"}, {"frequency_cm-1": 118, "symmetry": "Ag", "relative_intensity": null, "raman_active": true, "kinetic_energy": "Ho 94%"}, {"frequency_cm-1": 120, "symmetry": "B1u (∥ c)", "relative_intensity": 2, "raman_active": false, "kinetic_energy": "Ho 88%"}, {"frequency_cm-1": 123, "symmetry": "B3g", "relative_intensity": null, "raman_active": true, "kinetic_energy": "Ho 89%"}, {"frequency_cm-1": 134, "symmetry": "Au", "relative_intensity": null, "raman_active": false, "kinetic_energy": "Ho 98%"}, {"frequency_cm-1": 137, "symmetry": "B1g", "relative_intensity": null, "raman_active": true, "kinetic_energy": "Ho 95%"}, {"frequency_cm-1": 139, "symmetry": "B2u (∥ b)", "relative_intensity": 0, "raman_active": false, "kinetic_energy": "Ho 88%"}, {"frequency_cm-1": 140, "symmetry": "Ag", "relative_intensity": null, "raman_active": true, "kinetic_energy": "Ho 80%"}, {"frequency_cm-1": 155, "symmetry": "B2g", "relative_intensity": null, "raman_active": true, "kinetic_energy": "Ho 84%"}, {"frequency_cm-1": 155, "symmetry": "B3g", "relative_intensity": null, "raman_active": true, "kinetic_energy": "Ho 91%"}, {"frequency_cm-1": 166, "symmetry": "B1g", "relative_intensity": null, "raman_active": true, "kinetic_energy": "Ho 87%"}, {"frequency_cm-1": 167, "symmetry": "B3u (∥ a)", "relative_intensity": 0, "raman_active": false, "kinetic_energy": "Ho 98%"}, {"frequency_cm-1": 179, "symmetry": "B1u (∥ c)", "relative_intensity": 71, "raman_active": false, "kinetic_energy": "S 47%, O 26%, Ho 25%"}, {"frequency_cm-1": 186, "symmetry": "B1g", "relative_intensity": null, "raman_active": true, "kinetic_energy": "S 80%"}, {"frequency_cm-1": 186, "symmetry": "B2g", "relative_intensity": null, "raman_active": true, "kinetic_energy": "S 48%, O 29%"}, {"frequency_cm-1": 195, "symmetry": "B3u (∥ a)", "relative_intensity": 22, "raman_active": false, "kinetic_energy": "S 79%"}, {"frequency_cm-1": 221, "symmetry": "B1u (∥ c)", "relative_intensity": 2, "raman_active": false, "kinetic_energy": "O 60%, Si 24%", "motion": "shifts SiO₄ groups"}, {"frequency_cm-1": 221, "symmetry": "B2g", "relative_intensity": null, "raman_active": true, "kinetic_energy": "O 82%", "motion": "turns SiO₄ groups"}, {"frequency_cm-1": 226, "symmetry": "Au", "relative_intensity": null, "raman_active": false, "kinetic_energy": "S 64%, O 34%"}, {"frequency_cm-1": 229, "symmetry": "B2u (∥ b)", "relative_intensity": 63, "raman_active": false, "kinetic_energy": "O 43%, S 21%, Ho 21%", "motion": "stretches Ho–O"}, {"frequency_cm-1": 231, "symmetry": "B1g", "relative_intensity": null, "raman_active": true, "kinetic_energy": "O 71%, S 20%"}, {"frequency_cm-1": 242, "symmetry": "Ag", "relative_intensity": null, "raman_active": true, "kinetic_energy": "O 42%, S 40%"}, {"frequency_cm-1": 243, "symmetry": "B3u (∥ a)", "relative_intensity": 3, "raman_active": false, "kinetic_energy": "O 88%", "motion": "turns SiO₄ groups"}, {"frequency_cm-1": 248, "symmetry": "B1g", "relative_intensity": null, "raman_active": true, "kinetic_energy": "O 69%, Si 27%", "motion": "shifts SiO₄ groups"}, {"frequency_cm-1": 250, "symmetry": "B2g", "relative_intensity": null, "raman_active": true, "kinetic_energy": "O 63%, Si 19%, S 15%", "motion": "stretches Ho–O"}, {"frequency_cm-1": 252, "symmetry": "B3g", "relative_intensity": null, "raman_active": true, "kinetic_energy": "O 68%"}, {"frequency_cm-1": 258, "symmetry": "B1u (∥ c)", "relative_intensity": 7, "raman_active": false, "kinetic_energy": "O 63%", "motion": "stretches Ho–O"}, {"frequency_cm-1": 260, "symmetry": "Au", "relative_intensity": null, "raman_active": false, "kinetic_energy": "O 66%, S 32%", "motion": "turns SiO₄ groups"}, {"frequency_cm-1": 265, "symmetry": "Au", "relative_intensity": null, "raman_active": false, "kinetic_energy": "O 64%, Ho 20%", "motion": "shifts SiO₄ groups"}, {"frequency_cm-1": 266, "symmetry": "B2u (∥ b)", "relative_intensity": 0, "raman_active": false, "kinetic_energy": "S 44%, O 29%, Si 22%"}, {"frequency_cm-1": 267, "symmetry": "B3u (∥ a)", "relative_intensity": 64, "raman_active": false, "kinetic_energy": "O 51%, S 20%, Ho 19%", "motion": "stretches Ho–O"}, {"frequency_cm-1": 273, "symmetry": "B2g", "relative_intensity": null, "raman_active": true, "kinetic_energy": "O 70%, S 24%", "motion": "turns SiO₄ groups"}, {"frequency_cm-1": 275, "symmetry": "B3g", "relative_intensity": null, "raman_active": true, "kinetic_energy": "S 75%, O 19%"}, {"frequency_cm-1": 288, "symmetry": "B2u (∥ b)", "relative_intensity": 0, "raman_active": false, "kinetic_energy": "O 49%, S 28%, Si 19%"}, {"frequency_cm-1": 290, "symmetry": "Ag", "relative_intensity": null, "raman_active": true, "kinetic_energy": "S 56%, O 35%"}, {"frequency_cm-1": 296, "symmetry": "B1g", "relative_intensity": null, "raman_active": true, "kinetic_energy": "O 76%", "motion": "turns SiO₄ groups"}, {"frequency_cm-1": 302, "symmetry": "B1u (∥ c)", "relative_intensity": 2, "raman_active": false, "kinetic_energy": "O 63%, S 26%"}, {"frequency_cm-1": 317, "symmetry": "B2u (∥ b)", "relative_intensity": 8, "raman_active": false, "kinetic_energy": "O 87%", "motion": "turns SiO₄ groups"}, {"frequency_cm-1": 322, "symmetry": "B3g", "relative_intensity": null, "raman_active": true, "kinetic_energy": "O 89%", "motion": "stretches Ho–O"}, {"frequency_cm-1": 323, "symmetry": "B3u (∥ a)", "relative_intensity": 2, "raman_active": false, "kinetic_energy": "S 69%, O 24%"}, {"frequency_cm-1": 324, "symmetry": "B1g", "relative_intensity": null, "raman_active": true, "kinetic_energy": "S 63%, O 28%"}, {"frequency_cm-1": 328, "symmetry": "Ag", "relative_intensity": null, "raman_active": true, "kinetic_energy": "O 86%", "motion": "turns SiO₄ groups"}, {"frequency_cm-1": 337, "symmetry": "B2g", "relative_intensity": null, "raman_active": true, "kinetic_energy": "O 69%, Si 26%", "motion": "shifts SiO₄ groups"}, {"frequency_cm-1": 355, "symmetry": "B3g", "relative_intensity": null, "raman_active": true, "kinetic_energy": "O 89%", "motion": "bends SiO₄ groups"}, {"frequency_cm-1": 356, "symmetry": "Ag", "relative_intensity": null, "raman_active": true, "kinetic_energy": "O 93%", "motion": "bends SiO₄ groups"}, {"frequency_cm-1": 357, "symmetry": "B1g", "relative_intensity": null, "raman_active": true, "kinetic_energy": "O 64%, Si 28%", "motion": "shifts SiO₄ groups"}, {"frequency_cm-1": 361, "symmetry": "B1u (∥ c)", "relative_intensity": 0, "raman_active": false, "kinetic_energy": "O 98%", "motion": "turns SiO₄ groups"}, {"frequency_cm-1": 374, "symmetry": "B2u (∥ b)", "relative_intensity": 0, "raman_active": false, "kinetic_energy": "O 95%", "motion": "turns SiO₄ groups"}, {"frequency_cm-1": 389, "symmetry": "Au", "relative_intensity": null, "raman_active": false, "kinetic_energy": "O 100%", "motion": "bends SiO₄ groups"}, {"frequency_cm-1": 414, "symmetry": "B3u (∥ a)", "relative_intensity": 0, "raman_active": false, "kinetic_energy": "O 90%", "motion": "bends SiO₄ groups"}, {"frequency_cm-1": 430, "symmetry": "B1u (∥ c)", "relative_intensity": 10, "raman_active": false, "kinetic_energy": "O 73%, Si 23%", "motion": "bends SiO₄ groups"}, {"frequency_cm-1": 446, "symmetry": "B2u (∥ b)", "relative_intensity": 19, "raman_active": false, "kinetic_energy": "O 75%, Si 23%", "motion": "bends SiO₄ groups"}, {"frequency_cm-1": 447, "symmetry": "B3g", "relative_intensity": null, "raman_active": true, "kinetic_energy": "O 95%", "motion": "bends SiO₄ groups"}, {"frequency_cm-1": 461, "symmetry": "Ag", "relative_intensity": null, "raman_active": true, "kinetic_energy": "O 100%", "motion": "bends SiO₄ groups"}, {"frequency_cm-1": 465, "symmetry": "B2g", "relative_intensity": null, "raman_active": true, "kinetic_energy": "O 79%, Si 19%", "motion": "bends SiO₄ groups"}, {"frequency_cm-1": 477, "symmetry": "B1g", "relative_intensity": null, "raman_active": true, "kinetic_energy": "O 76%, Si 18%", "motion": "bends SiO₄ groups"}, {"frequency_cm-1": 501, "symmetry": "Au", "relative_intensity": null, "raman_active": false, "kinetic_energy": "O 98%", "motion": "bends SiO₄ groups"}, {"frequency_cm-1": 528, "symmetry": "Au", "relative_intensity": null, "raman_active": false, "kinetic_energy": "O 68%, Si 29%", "motion": "bends SiO₄ groups"}, {"frequency_cm-1": 530, "symmetry": "B1u (∥ c)", "relative_intensity": 21, "raman_active": false, "kinetic_energy": "O 69%, Si 29%", "motion": "bends SiO₄ groups"}, {"frequency_cm-1": 530, "symmetry": "B3u (∥ a)", "relative_intensity": 3, "raman_active": false, "kinetic_energy": "O 98%", "motion": "bends SiO₄ groups"}, {"frequency_cm-1": 541, "symmetry": "B3u (∥ a)", "relative_intensity": 29, "raman_active": false, "kinetic_energy": "O 67%, Si 32%", "motion": "bends SiO₄ groups"}, {"frequency_cm-1": 554, "symmetry": "B2u (∥ b)", "relative_intensity": 7, "raman_active": false, "kinetic_energy": "O 81%, Si 17%", "motion": "bends SiO₄ groups"}, {"frequency_cm-1": 564, "symmetry": "B3g", "relative_intensity": null, "raman_active": true, "kinetic_energy": "O 76%, Si 23%", "motion": "bends SiO₄ groups"}, {"frequency_cm-1": 570, "symmetry": "Ag", "relative_intensity": null, "raman_active": true, "kinetic_energy": "O 75%, Si 24%", "motion": "bends SiO₄ groups"}, {"frequency_cm-1": 572, "symmetry": "B2g", "relative_intensity": null, "raman_active": true, "kinetic_energy": "O 80%, Si 19%", "motion": "bends SiO₄ groups"}, {"frequency_cm-1": 595, "symmetry": "B1g", "relative_intensity": null, "raman_active": true, "kinetic_energy": "O 82%, Si 16%", "motion": "bends SiO₄ groups"}, {"frequency_cm-1": 859, "symmetry": "Au", "relative_intensity": null, "raman_active": false, "kinetic_energy": "O 98%", "motion": "stretches Si–O symmetrically"}, {"frequency_cm-1": 861, "symmetry": "B1u (∥ c)", "relative_intensity": 28, "raman_active": false, "kinetic_energy": "O 62%, Si 38%", "motion": "stretches Si–O antisymmetrically"}, {"frequency_cm-1": 867, "symmetry": "B3g", "relative_intensity": null, "raman_active": true, "kinetic_energy": "O 97%", "motion": "stretches Si–O symmetrically"}, {"frequency_cm-1": 873, "symmetry": "B3u (∥ a)", "relative_intensity": 2, "raman_active": false, "kinetic_energy": "O 99%", "motion": "stretches Si–O symmetrically"}, {"frequency_cm-1": 875, "symmetry": "Ag", "relative_intensity": null, "raman_active": true, "kinetic_energy": "O 99%", "motion": "stretches Si–O symmetrically"}, {"frequency_cm-1": 880, "symmetry": "B2g", "relative_intensity": null, "raman_active": true, "kinetic_energy": "O 61%, Si 39%", "motion": "stretches Si–O antisymmetrically"}, {"frequency_cm-1": 881, "symmetry": "B2u (∥ b)", "relative_intensity": 88, "raman_active": false, "kinetic_energy": "O 64%, Si 36%", "motion": "stretches Si–O antisymmetrically"}, {"frequency_cm-1": 906, "symmetry": "B1g", "relative_intensity": null, "raman_active": true, "kinetic_energy": "O 63%, Si 37%", "motion": "stretches Si–O antisymmetrically"}, {"frequency_cm-1": 939, "symmetry": "B1u (∥ c)", "relative_intensity": 62, "raman_active": false, "kinetic_energy": "O 56%, Si 44%", "motion": "stretches Si–O antisymmetrically"}, {"frequency_cm-1": 947, "symmetry": "B2g", "relative_intensity": null, "raman_active": true, "kinetic_energy": "O 55%, Si 45%", "motion": "stretches Si–O antisymmetrically"}, {"frequency_cm-1": 948, "symmetry": "B3g", "relative_intensity": null, "raman_active": true, "kinetic_energy": "O 60%, Si 40%", "motion": "stretches Si–O antisymmetrically"}, {"frequency_cm-1": 948, "symmetry": "Au", "relative_intensity": null, "raman_active": false, "kinetic_energy": "O 57%, Si 43%", "motion": "stretches Si–O antisymmetrically"}, {"frequency_cm-1": 955, "symmetry": "B1g", "relative_intensity": null, "raman_active": true, "kinetic_energy": "O 56%, Si 44%", "motion": "stretches Si–O antisymmetrically"}, {"frequency_cm-1": 962, "symmetry": "B3u (∥ a)", "relative_intensity": 100, "raman_active": false, "kinetic_energy": "O 57%, Si 43%", "motion": "stretches Si–O antisymmetrically"}, {"frequency_cm-1": 963, "symmetry": "Ag", "relative_intensity": null, "raman_active": true, "kinetic_energy": "O 59%, Si 41%", "motion": "stretches Si–O antisymmetrically"}, {"frequency_cm-1": 999, "symmetry": "B2u (∥ b)", "relative_intensity": 9, "raman_active": false, "kinetic_energy": "O 56%, Si 44%", "motion": "stretches Si–O antisymmetrically"}]}, "ground_state": {"method": "r²SCAN", "program": "our DFT code", "energy_above_hull_meV_per_atom": 0, "magnetic_order_without_4f_moments": "none"}, "notes_on_the_results": {"notes": ["The second strongest line, at 881 cm⁻¹, is 88% as strong as the strongest, so a small error could make them change places.", "The Born charges, as means over directions and each element's atoms, are 3.91 for Ho, 3.29 for Si, −2.22 for O and −2.23 for S. A line's dipole needn't follow from the mean Born charges, since their principal values run from −2.73 to −1.62 for O and from −2.81 to −1.47 for S."]}, "run_times": {"this_property": ["Our DFT code, r²SCAN DFPT Γ-point phonons, permittivity and Born charges with their ground state (32 atoms, 24 k-points, 192-point k-mesh for the field's response in a reduced basis): 12 min on 16 vCPUs (AMD EPYC)."]}}